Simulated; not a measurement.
{"formula": "Na3Pu2SbTe6", "space_group": "C2/m", "property": "orbital make-up of the electronic states", "method": {"name": "r²SCAN+rVV10, with Löwdin's projections of the states", "program": "our DFT code", "known_error": "In our tests on 61 crystals, our DFT code and VASP agreed within 0.05 eV on a centre and 1 point on a share nine times in ten, but another choice of orbitals often changes a share by 10 to 60% of itself, and typically moves a centre by 0.1 eV, or by 0.3 for an early metal's d and 0.7 for a metal's p."}, "notes": ["Our DFT code projects the states on free atoms' orbitals, made orthogonal by Löwdin's method, and our own script averages over energy, so counts and shares are approximate.", "A shell's centre is the mean energy of the middle 80% of its filled states, over all its element's atoms, and its marks are the means around their 10% and 90% points. Its count includes its share of the bonds, so a formally empty shell has one too.", "Energies are from the valence-band top, and states are counted down to −12 eV, or −17 for Pu 6d, Sb 5s, Sb 5p, Te 5s and Te 5p. A shell may have gaps between its marks, so its centre is a mean and needn't be a level. Weight in a distant band can pull a mark far out, and the centre too.", "In reality the 5f states of Pu are much changed by spin–orbit coupling and by correlation, which are left out, so their figures are only a rough guide.", "The shares of the highest filled and the lowest empty state are means over any states that are degenerate with them. Those within 0.3 eV can differ, since a flatter band nearby can outweigh that state.", "The rest of the states lies in shells that aren't named, such as most elements' outer s, or in no orbital, as between the atoms. Most metals' empty p shells aren't projected on, so their neighbours' counts and shares take in part of that weight.", "The d shell of Pu is wide enough to take in part of the neighbours' states, so its weight in the filled states can be too high.", "These states are calculated without spin–orbit coupling, which would split Sb 5p and Te 5p.", "The remaining notes are on the crystal's structure and ground state.", "A partly filled 5f shell has several states in r²SCAN, and a calculation can end in one that is up to 0.1 eV per atom above the lowest, with another gap and another ranking of the magnetic orders.", "Spin–orbit coupling, which is left out, splits the 5f bands of plutonium, and may change the band gap markedly.", "With moments on an open 5f shell, the gap in r²SCAN+rVV10 was typically one to two thirds of HSE06's in our tests, both without spin–orbit coupling, which may narrow them.", "r²SCAN+rVV10 can choose the wrong magnetic order, or give one to a crystal that really has none."], "caution": "The crystal's structure or ground state is in some doubt; see the notes after the results.", "values": {"filled_shells": {"Pu 6d": {"electrons_per_atom": 2.1, "centre_eV": null, "lower_mark_eV": null, "upper_mark_eV": -1.0}, "Pu 5f": {"electrons_per_atom": 5.4, "centre_eV": -0.57, "lower_mark_eV": -1.5, "upper_mark_eV": 0.0}, "Sb 5s": {"electrons_per_atom": 2.0, "centre_eV": -8.33, "lower_mark_eV": -11.6, "upper_mark_eV": -0.9}, "Sb 5p": {"electrons_per_atom": 2.5, "centre_eV": null, "lower_mark_eV": null, "upper_mark_eV": -2.0}, "Te 5s": {"electrons_per_atom": 1.7, "centre_eV": -10.4, "lower_mark_eV": -11.1, "upper_mark_eV": -8.6}, "Te 5p": {"electrons_per_atom": 4.6, "centre_eV": -1.87, "lower_mark_eV": -3.5, "upper_mark_eV": -0.7}}, "shares_within_0.3_eV_of_the_valence_band_top_percent": {"Pu 5f": 82, "Te 5p": 14, "Pu 6d": 1, "Sb 5s": 1, "Sb 5p": 1, "the rest": 1}, "shares_within_0.3_eV_of_the_conduction_band_bottom_percent": {"Pu 5f": 86, "Te 5p": 8, "Pu 6d": 3, "Sb 5p": 1, "the rest": 1}, "shares_of_the_highest_filled_state_percent": {"Pu 5f": 72, "Te 5p": 22, "Sb 5s": 3, "Pu 6d": 2, "the rest": 1}, "shares_of_the_lowest_empty_state_percent": {"Pu 5f": 90, "Pu 6d": 3, "Sb 5p": 3, "Te 5p": 2, "the rest": 2}}, "structure": {"cell": {"a": 7.773, "b": 13.451, "c": 7.801, "beta": 109.34}, "sites": [["Na", "2a", 0, 0, 0], ["Na", "4g", 0, 0.3349, 0], ["Pu", "4h", 0, 0.1668, 0.5], ["Sb", "2d", 0, 0.5, 0.5], ["Te", "4i", 0.2517, 0, 0.7363], ["Te", "8j", 0.243, 0.3366, 0.7376]], "relaxed_in": "r²SCAN+rVV10", "starting_structure": "a calculated one from the Alexandria database"}, "ground_state": {"method": "r²SCAN+rVV10", "program": "our DFT code", "energy_above_hull_meV_per_atom": 2, "magnetic_order": "ferrimagnetic"}, "notes_on_the_results": {"notes": ["Part of Pu 6d lies far down, among the s bands, which pull its lower mark down to −10.5 eV, and can pull its centre too, which comes out at −3.46 eV, so neither is given as a value.", "Part of Sb 5p lies far down, among the s bands, which pull its lower mark down to −8.6 eV, and can pull its centre too, which comes out at −3.74 eV, so neither is given as a value.", "The remaining notes are on the crystal's structure and ground state.", "The ground state's moments on plutonium are the spins alone, without the orbital moments that spin–orbit coupling brings. The real moments on plutonium, and their order, may be quite different, or they may vanish.", "Its opposed Pu moments are equal, as in an antiferromagnet, and it counts as ferrimagnetic only because the cell that was calculated lacks the symmetry that relates their sites in the structure that is given.", "In its magnetic order, a distortion shifts atoms by up to 0.03 Å, which is averaged out in the structure that is given."]}, "run_times": {"this_property": ["Our DFT code, r²SCAN+rVV10 single point with density of states (48 atoms, 75 k-points, 243-point k-mesh for the density of states, spin-polarised): 83 min on 16 vCPUs (Intel Xeon)."]}}